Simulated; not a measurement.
{"formula": "Fe2NiPdN", "space_group": "P4/mmm", "property": "magnetic moments under pressure", "method": {"name": "r²SCAN, from cells of slightly less and more volume with the shape and atoms relaxed, at 0 K", "program": "dft", "known_error": "In our tests of r²SCAN on three strongly magnetic metals, the net moment's fall with pressure was within 12% of the measured one in two of them, but three times too small in YFe₂, and in 29 crystals whose d ln m/d ln V was 1 or more, another meta-GGA found no magnetic order in half, and typically differed by a factor of two in the rest."}, "notes": ["The remaining notes are on the crystal's structure and ground state.", "r²SCAN can give a metal moments that are too large, or that the real one lacks, and can choose the wrong order."], "caution": "Some of these results are doubtful; see the notes after them.", "structure": {"cell": {"a": 3.862, "c": 3.766}, "sites": [["Fe", "2e", 0, 0.5, 0.5], ["Ni", "1a", 0, 0, 0], ["Pd", "1c", 0.5, 0.5, 0], ["N", "1b", 0, 0, 0.5]], "relaxed_in": "r²SCAN", "starting_structure": "a calculated one from the Alexandria database"}, "values": {"log_moment_slope_with_log_volume": 0.28, "hydrostatic_bulk_modulus_GPa": 205}, "ground_state": {"method": "r²SCAN", "program": "dft", "energy_above_hull_meV_per_atom": 0, "magnetic_order": "ferromagnetic"}, "notes_on_the_results": {"notes": ["With 2% less and more volume (steps of 0.02 in ln V), and the shape and atoms relaxed, in the same magnetic order, the pressure changes by +4.29 and −3.89 GPa, which is a bulk modulus of 205 GPa. Each 1% of volume changes a by 0.36% and c by 0.27%.", "The integral of the spin density's size, which is 1.45 μB per atom, changes by −0.57% when squeezed and by +0.57% when stretched, so d ln m/d ln V is 0.28. The net moment changes by −0.021 and +0.020 μB per formula unit.", "In this method a strain lowers the structure's energy, so it is mechanically unstable, and these results are for it with its symmetry kept."]}, "run_times": {"this_property": ["r²SCAN relaxation in a fixed cell, 5 runs (5 atoms, 1,458 k-points, spin-polarised, 1 step): 5 to 26 s each on 16 vCPUs, summing to 69 s."]}}